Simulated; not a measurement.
{"formula": "Ba2CaReO6", "space_group": "Fm-3m", "property": "relaxed structure and formation energy", "method": {"name": "r²SCAN", "program": "dft", "known_error": "On oxides and halides in our tests, it missed measured formation enthalpies by 0.07 eV per atom and volumes by 1% on average. Its competing phases and elements may have used any of our builds. Put on one zero, their energies agreed within 0.13 meV per atom in nine of ten, but about one magnetic run in fifty ended in another state."}, "notes": ["A learned potential took the relaxation's first steps, and DFT finished it. No distortion of lower symmetry was looked for, except any that an order of spins or orbitals brings, so the crystal may be unstable against one.", "The values with spin–orbit coupling rest on a further run, with no atom moved and the spins started along c. All the others leave it out.", "The hull is built from a list of measured and predicted phases of these elements, in the same method. Most of those were relaxed by a learned potential and then loosely by DFT, which in a few left the potential's cell as it was.", "In our tests the cohesive energies of 22 transition metals missed by 0.4 eV per atom on average, and a compound carries its elements' errors in proportion.", "The states at the Fermi level are averaged over about 0.1 eV.", "The formation energy is relative to bcc Ba, fcc Ca, hcp Re and O₂ molecules.", "Without a U, r²SCAN can turn an insulating oxide or halide with moments into a metal.", "The magnetic orders were compared without spin–orbit coupling, which is strong on Re, and can change which is lowest.", "r²SCAN can give a metal moments that are too large, or that the real one lacks, and can choose the wrong order."], "caution": "Some of these results are doubtful; see the notes after them.", "values": {"formation_energy_eV_per_atom": -2.78, "energy_above_hull_meV_per_atom": 0, "cohesive_energy_eV_per_atom": 5.85, "band_gap_eV": 0.0, "states_at_fermi_level_per_eV_per_atom": 0.35, "unenhanced_sommerfeld_coefficient_mJ_per_K2_per_mol_of_atoms": 0.82, "density_g_per_cm3": 6.75, "volume_Å3_per_atom": 14.68, "magnetic_order": "ferromagnetic", "kind_of_order_is_decided_in_this_method": true, "net_moment_μB_per_formula_unit": 1.0, "formation_energy_with_spin_orbit_eV_per_atom": -2.777, "band_gap_with_spin_orbit_eV": 0.0, "states_at_fermi_level_with_spin_orbit_per_eV_per_atom": 0.31, "dimensions_of_bonding": 3, "is_polar": false, "nearest_neighbours_Å": {"Re–O": 1.92, "Ca–O": 2.27, "Ba–O": 2.97}, "neighbours": {"Ba": "12 O at 2.97 Å [BaO₁₂ cuboctahedron]", "Ca": "6 O at 2.27 Å [CaO₆ octahedron]", "Re": "6 O at 1.92 Å [ReO₆ octahedron]", "O": "1 Re at 1.92 Å, 1 Ca at 2.27 Å and 4 Ba at 2.97 Å"}, "shortest_distances_of_other_pairs_Å": {"Ba–Ca": 3.63, "Ba–Re": 3.63}, "lowest_mixture_of_other_formulas": [{"formula": "Ba11Re4O24", "space_group": "I4_1/a", "share_of_atoms": 0.513, "formation_energy_eV_per_atom": -2.668, "structure_is_by_analogy": true}, {"formula": "Ba3CaRe2O9", "space_group": "Cmcm", "share_of_atoms": 0.276, "formation_energy_eV_per_atom": -2.622, "structure_is_by_analogy": true}, {"formula": "CaO", "space_group": "Fm-3m", "share_of_atoms": 0.111, "formation_energy_eV_per_atom": -3.219, "structure_is_from": "the Materials Project"}, {"formula": "Ca5Re2O12", "space_group": "R-3c", "share_of_atoms": 0.1, "formation_energy_eV_per_atom": -2.693, "structure_is_from": "the Materials Project"}], "energy_above_that_mixture_meV_per_atom": -61}, "measured": ["Measured at an unlisted temperature: a = 8.371 Å (Yamamura et al., Journal of Solid State Chemistry 179, 605, 2006; COD 1529017). The relaxed volume is 0.1% larger. In the measured cell, the relaxed fractional coordinates put every atom within 0.04 Å of its measured place.", "Measured: volume 14.66 Å³/atom (diffraction)."], "structure": {"cell": {"a": 8.373}, "sites": [["Ba", "8c", 0.25, 0.25, 0.25], ["Ca", "4a", 0, 0, 0], ["Re", "4b", 0.5, 0.5, 0.5], ["O", "24e", 0.2712, 0, 0]], "relaxed_in": "r²SCAN", "before_relaxation": {"source": "a measured one from the Crystallography Open Database", "space_group": "Fm-3m", "cell": {"a": 8.371}, "sites": [["Ba", "8c", 0.25, 0.25, 0.25], ["Ca", "4a", 0, 0, 0], ["Re", "4b", 0.5, 0.5, 0.5], ["O", "24e", 0.267, 0, 0]]}}, "notes_on_the_results": {"notes": ["Through its 12 O, Ba shares faces with 6 Ba, 4 Ca and 4 Re, and corners with 12 Ba. Through its 6 O, Ca shares faces with 8 Ba, and corners with 6 Re. Through its 6 O, Re shares faces with 8 Ba, and corners with 6 Ca.", "Another structure of this formula, a measured one (COD 1529018) in space group I4/m, is level with the crystal, and has nearly the same volume.", "The relaxed crystal is itself among the listed phases, one from the Materials Project, and the Materials Project or the COD lists a sample in its space group.", "The Re ions lie on a symmetry axis and, by a rough count from the net moment, may have their d level partly filled. Uniform strains that split it led to no clearly lower state, but no run started from a Jahn–Teller distortion that alternates from ion to ion. So r²SCAN could have missed a gap that needs such a distortion, or an order of the orbitals or charges."]}, "run_times": {"relaxation_and_ground_state": ["r²SCAN single point, 12 runs: from 7 s (10 atoms, 6×6×6 k-mesh, light settings) to 21 s (20 atoms, 108 k-points, spin-polarised, light settings) on 4 vCPUs (AMD EPYC), summing to 2.5 min.", "r²SCAN single point, 4 runs (spin-polarised): from 9 s (20 atoms, 108 k-points, light settings) to 40 s (40 atoms, 256 k-points) on 16 vCPUs (AMD EPYC), summing to 90 s.", "r²SCAN relaxation, 3 runs (spin-polarised): from 9 s (10 atoms, 7×7×7 k-mesh, 5 steps) to 35 s (40 atoms, 100 k-points, 4 steps) on 16 vCPUs (AMD EPYC), summing to 59 s.", "r²SCAN single point with band energies, 2 runs (10 atoms, 1,024 k-points, spin-polarised): 12 s (bands at 68 k-points) and 12 s (bands at 12 k-points) on 16 vCPUs (AMD EPYC).", "r²SCAN single point with band energies (10 atoms, 1,024 k-points, bands at 6 k-points, spin-polarised): 18 s on 4 vCPUs (AMD EPYC).", "r²SCAN single point with density of states (10 atoms, 5×5×5 k-mesh, 10×10×10 k-mesh for the density of states, spin-polarised): 14 s on 4 vCPUs (AMD EPYC).", "r²SCAN+SOC single point with density of states (10 atoms, 5×5×5 k-mesh, 10×10×10 k-mesh for the density of states): 50 s on 16 vCPUs (AMD EPYC).", "Together these used 72 vCPU-minutes."]}}